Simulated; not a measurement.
{"formula": "V", "space_group": "Pmma", "property": "relaxed structure and formation energy", "method": {"name": "r²SCAN", "program": "dft", "known_error": "On elements in our tests, it missed measured volumes by 1.5% on average. Its competing phases and elements may have used one too. Put on one zero, their energies agreed within 0.13 meV per atom in nine of ten, but about one magnetic run in fifty ended in another state."}, "notes": ["The hull is built from a list of measured and predicted phases of these elements, in the same method. Most of those were relaxed by a learned potential and then loosely by DFT, which in a few left the potential's cell as it was.", "In our tests the cohesive energies of 22 transition metals missed by 0.4 eV per atom on average, and a compound carries its elements' errors in proportion.", "The states at the Fermi level are averaged over about 0.1 eV.", "A label such as V1 counts that element's sites, in the structure's order.", "The formation energy is relative to bcc V."], "caution": "Some of these results are doubtful; see the notes after them.", "structure": {"cell": {"a": 4.898, "b": 4.458, "c": 2.451}, "sites": [["V", "2a", 0, 0, 0], ["V", "2f", 0.25, 0.5, 0.4379]], "relaxed_in": "r²SCAN", "before_relaxation": {"source": "a calculated one from the Alexandria database", "space_group": "Pbcm", "cell": {"a": 2.474, "b": 4.922, "c": 8.944}, "sites": [["V", "4c", 0.0783, 0.25, 0], ["V", "4d", 0.4823, 0.502, 0.25]]}}, "values": {"formation_energy_eV_per_atom": 0.073, "energy_above_hull_meV_per_atom": 74, "cohesive_energy_eV_per_atom": 4.6, "band_gap_eV": 0.0, "states_at_fermi_level_per_eV_per_atom": 1.21, "unenhanced_sommerfeld_coefficient_mJ_per_K2_per_mol_of_atoms": 2.86, "density_g_per_cm3": 6.32, "volume_Å3_per_atom": 13.38, "magnetic_order": "none", "dimensions_of_bonding": 3, "is_polar": false, "nearest_neighbours_Å": {"V–V": 2.45}, "neighbours": {"V1": "12 V (4 at 2.45, 4 at 2.76 and 4 at 2.89 Å) [distorted cuboctahedron]", "V2": "14 V (12 at 2.45 to 2.89 and 2 at 3.26 Å)"}}, "measured": ["Measured on V (Im-3m): Sommerfeld coefficient 8.95 mJ/(K²·mol of atoms).", "Measured on V (bcc, Im-3m): Sommerfeld coefficient 9.8 mJ/(K²·mol of atoms).", "Measured on V (Im-3m): band gap 0 eV (a metal, no gap).", "Measured on V (phase not stated): band gap 0 eV (metallic, no gap).", "Measured on V (Im-3m): cohesive energy 515 kJ/mol (heat of atomization).", "Measured on V (Im-3m): cohesive energy 5.33 eV per atom (sublimation energy).", "Measured on V (Im-3m): cohesive energy 514.2 kJ/mol, or 5.329 eV per atom (enthalpy of atomization).", "Measured on V (Im-3m): density 6100 kg/m³, or 6.1 g/cm³ (at STP).", "Measured on V (bcc, Im-3m): density 6.1 g/cm³.", "Measured on V (bcc, Im-3m): density 6110 kg/m³ (292 K).", "Measured on V (Im-3m): volume 13.83 Å³/atom (diffraction).", "Measured on V (Im-3m): volume 13.94 Å³/atom (diffraction)."], "notes_on_the_results": {"notes": ["DFT reaches this structure both by itself and after a learned potential has taken the relaxation's first steps. No distortion of lower symmetry was looked for, except any that an order of spins or orbitals brings, so the crystal may be unstable against one.", "In a separate calculation of its elastic constants at 0 K, a strain lowered the structure's energy, so it came out mechanically unstable. These values are for it undistorted.", "The crystal's relaxation began in space group Pbcm with 8 atoms in the primitive cell, and ended within 0.03 Å of the higher symmetry of space group Pmma.", "The crystal lies 74 meV per atom above another structure of this formula, a measured one (COD 4302557) in space group Im-3m. That structure has a formation energy of 0.000 eV per atom and 13.2 Å³ per atom, and is listed with 1 atom in its primitive cell. On its own mesh of k-points, that structure's gap is zero in r²SCAN.", "No state is clearly lower than this one, of those found from seven collinear starts."]}, "run_times": {"relaxation_and_ground_state": ["The learned potential PET-OMat, first guess at the structure, which DFT may not use (8 atoms): 11 s on 4 vCPUs (AMD EPYC).", "r²SCAN single point, 9 runs: from 7 s (8 atoms, 300 k-points, light settings) to 29 s (8 atoms, 300 k-points, spin-polarised, light settings) on 4 vCPUs (AMD EPYC), summing to 2.5 min.", "r²SCAN single point (16 atoms, 150 k-points, spin-polarised, light settings): 9 s on 16 vCPUs (AMD EPYC).", "r²SCAN relaxation, 5 runs: from 11 s (8 atoms, 330 k-points, 9 steps) to 46 s (16 atoms, 392 k-points, spin-polarised, 7 steps) on 16 vCPUs, summing to 2.8 min.", "r²SCAN relaxation (8 atoms, 128 k-points, 6 steps): 16 s on 4 vCPUs (AMD EPYC).", "r²SCAN single point with band energies (4 atoms, 840 k-points, bands at 624 k-points): 8 s on 4 vCPUs (AMD EPYC).", "Together these used 60 vCPU-minutes."]}}